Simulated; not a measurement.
{"formula": "Rb3KIn2I6", "space_group": "C2/m", "property": "electric field gradients and quadrupole couplings", "method": {"name": "r²SCAN+rVV10", "program": "dft", "known_error": "In our tests on 74 crystals, 83 quadrupole couplings of various elements lay typically 10% from the measured ones, and within 25% four times in five, though small ones can be far off."}, "notes": ["The gradients are for atoms at rest. Vzz is the tensor's principal value of largest size. A coupling is the size of eQVzz/h, for the isotope's tabulated quadrupole moment Q (Stone, IAEA, INDC(NDS)-0833, 2021). A site's number counts its element's sites in the structure's order.", "Spin–orbit coupling is left out, which can move the gradients at and beside In and I. In our tests it moved some heavy elements' by next to nothing, and Bi's in Bi₂Se₃ by over half.", "The remaining notes are on the crystal's structure and ground state.", "The gap of a halide in r²SCAN+rVV10 is typically 25 to 35% too narrow, by our tests."], "structure": {"cell": {"a": 21.96, "b": 5.035, "c": 10.091, "beta": 103.19}, "sites": [["Rb", "2a", 0, 0, 0], ["Rb", "4i", 0.3328, 0, 0.6675], ["K", "2c", 0, 0, 0.5], ["In", "4i", 0.3332, 0, 0.1666], ["I", "4i", 0.1638, 0, 0.5905], ["I", "4i", 0.1696, 0, 0.0753], ["I", "4i", 0.4969, 0, 0.2565]], "relaxed_in": "r²SCAN+rVV10", "starting_structure": "a calculated one from the Alexandria database"}, "values": {"sites": {"Rb1": {"Vzz_1e21_V_per_m2": -0.67, "asymmetry": 0.31, "isotope": "87Rb", "quadrupole_coupling_size_MHz": 2.17, "highest_NQR_line_MHz": 1.1}, "Rb2": {"Vzz_1e21_V_per_m2": -0.66, "asymmetry": 0.24, "isotope": "87Rb", "quadrupole_coupling_size_MHz": 2.13, "highest_NQR_line_MHz": 1.07}, "K": {"Vzz_1e21_V_per_m2": 0.25, "asymmetry": 0.2, "isotope": "39K", "quadrupole_coupling_size_MHz": 0.369, "highest_NQR_line_MHz": 0.186}, "In": {"Vzz_1e21_V_per_m2": 0.44, "asymmetry": 0.1, "isotope": "115In", "quadrupole_coupling_size_MHz": 8.14, "highest_NQR_line_MHz": 1.36}, "I1": {"Vzz_1e21_V_per_m2": -4.64, "asymmetry": 0.1, "Vzz_axis": "along its bonds to K and Rb", "isotope": "127I", "quadrupole_coupling_size_MHz": 77.2, "highest_NQR_line_MHz": 23.1}, "I2": {"Vzz_1e21_V_per_m2": 0.37, "asymmetry": 0.58, "Vzz_axis": "at 52° to its shortest bond (to In)", "isotope": "127I", "quadrupole_coupling_size_MHz": 6.16, "highest_NQR_line_MHz": 1.75}, "I3": {"Vzz_1e21_V_per_m2": 4.89, "asymmetry": 0.01, "Vzz_axis": "along its bonds to In and Rb", "isotope": "127I", "quadrupole_coupling_size_MHz": 81.4, "highest_NQR_line_MHz": 24.4}}}, "ground_state": {"method": "r²SCAN+rVV10", "program": "dft", "energy_above_hull_meV_per_atom": 31, "magnetic_order": "none"}, "notes_on_the_results": {"notes": ["By Löwdin's projections, I1's p orbital along the axis of Vzz holds 1.91 electrons, and the two across it 1.83 each on average; I2's p orbital along the axis of Vzz holds 1.83 electrons, and the two across it 1.83 each on average; I3's p orbital along the axis of Vzz holds 1.84 electrons, and the two across it 1.91 each on average. These counts move charge from anions to cations, so they compare only between sites with like neighbours, and to about 0.03 electron. In our tests an imbalance of under 0.2 electron followed the gradient poorly."]}, "run_times": {"this_property": ["r²SCAN+rVV10 single point with electric field gradients (12 atoms, 80 k-points): 18 s on 16 vCPUs (Intel Xeon).", "r²SCAN+rVV10 single point (12 atoms, 80 k-points): 18 s on 16 vCPUs (AMD EPYC).", "Together these used 9.6 vCPU-minutes."]}}